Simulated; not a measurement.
{"formula": "Ti3Mn2Pt", "space_group": "P4/mmm", "property": "magnetic ground state among collinear orders", "method": {"name": "r²SCAN", "program": "dft", "known_error": "On metals of V to Ni other than oxides and halides in our tests, it told rightly whether a magnet has a net moment or is an antiferromagnet in 82 of 96, made strong magnets' net moments 14% too large on average, and gave moments to 13 of 22 that have no magnetic order. Its competing phases and elements may have used any of our builds. Put on one zero, their energies agreed within 0.13 meV per atom in nine of ten, but about one magnetic run in fifty ended in another state."}, "notes": ["The values leave out spin–orbit coupling."], "structure": {"cell": {"a": 3.022, "c": 9.089}, "sites": [["Ti", "1a", 0, 0, 0], ["Ti", "2g", 0, 0, 0.3136], ["Mn", "2h", 0.5, 0.5, 0.1673], ["Pt", "1d", 0.5, 0.5, 0.5]], "relaxed_in": "r²SCAN", "starting_structure": "a calculated one from the Open Quantum Materials Database"}, "values": {"magnetic_order": "none", "kind_of_order_is_decided_in_this_method": true, "net_moment_μB_per_formula_unit": 0.0}, "ground_state": {"method": "r²SCAN", "program": "dft", "energy_above_hull_meV_per_atom": 15}, "notes_on_the_results": {"notes": ["No lower state came from starting with parallel or opposed spins."]}}